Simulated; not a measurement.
{"formula": "KCu4AsS4", "space_group": "P2_1", "property": "relaxed structure and ground state", "method": {"name": "optB86b-vdW", "program": "VASP 6.6.1", "in_general": "The crystal is relaxed with density functional theory in VASP, a plane-wave PAW code, using optB86b-vdW, a nonlocal van der Waals functional, with spin. DFT starts from a learned potential's guess (PET-MAD or PET-OMat) where that lies near the starting structure, and from the starting structure too where the guess goes far. A few collinear magnetic orders are tried wherever a moment survives, and the relaxation keeps the starting symmetry unless such an order lowers it. All this is at 0 K, for perfectly ordered crystals, without zero-point energy, spin–orbit coupling or a Hubbard U. VASP gives the energies, forces and stresses, and our own optimiser moves the atoms and the cell, with the stress corrected for the finite cutoff."}, "structure": {"cell": {"a": 6.491, "b": 6.354, "c": 9.548, "beta": 102.44}, "sites": [["K", "2a", 0.1777, 0, 0.1377], ["Cu", "2a", 0.1334, 0.4932, 0.3889], ["Cu", "2a", 0.2073, 0.1408, 0.5455], ["Cu", "2a", 0.4227, 0.1158, 0.8761], ["Cu", "2a", 0.4784, 0.8533, 0.5154], ["As", "2a", 0.3022, 0.6416, 0.7472], ["S", "2a", 0.0357, 0.4391, 0.6038], ["S", "2a", 0.1097, 0.9078, 0.8108], ["S", "2a", 0.3377, 0.4389, 0.9509], ["S", "2a", 0.4385, 0.6236, 0.3385]], "relaxed_in": "optB86b-vdW", "starting_structure": "a measured one from the Crystallography Open Database", "before_relaxation": {"space_group": "P2_1", "cell": {"a": 6.616, "b": 6.387, "c": 9.557, "beta": 103.38}, "sites": [["K", "2a", 0.1787, 0, 0.1367], ["Cu", "2a", 0.1379, 0.4965, 0.3891], ["Cu", "2a", 0.2065, 0.1414, 0.5634], ["Cu", "2a", 0.426, 0.1211, 0.8755], ["Cu", "2a", 0.4773, 0.8515, 0.5144], ["As", "2a", 0.2947, 0.6365, 0.7478], ["S", "2a", 0.035, 0.4436, 0.6034], ["S", "2a", 0.1169, 0.9042, 0.8069], ["S", "2a", 0.3341, 0.4398, 0.9491], ["S", "2a", 0.4385, 0.6191, 0.3415]]}}, "values": {"volume_Å3_per_atom": 19.23, "density_g_per_cm3": 4.29, "formation_energy_eV_per_atom": -0.415, "band_gap_eV": 1.19, "least_direct_gap_eV": 1.22, "magnetic_order": "none"}, "measured": ["Measured at an unlisted temperature: a = 6.616 Å, b = 6.387 Å, c = 9.557 Å and β = 103.38° (Yao et al., Journal of Solid State Chemistry, 2012; COD 1562758). The relaxed volume is 2.1% smaller. In the measured cell, the relaxed fractional coordinates put every atom within 0.18 Å of its measured place."], "notes_on_the_results": {"notes": ["Relaxed KCu₄AsS₄: space group P2_1, 20 atoms in the primitive cell, 19.23 Å³ per atom, 4.29 g/cm³", "Neighbours: K has 7 S at 3.10 to 3.58 Å, 2 Cu at 3.32 and 3.58 Å and 1 As at 3.44 Å [1 more As at 3.63 Å]. Cu1 has 4 S (3 at 2.26 to 2.30 and 1 at 3.04 Å) and 3 Cu (1 at 2.60, 1 at 2.64 and 1 at 2.68 Å) [CuS₄, with angles of 87 to 131°]. Cu2 has 4 S (1 at 2.28, 2 at 2.33 and 1 at 3.12 Å) and 4 Cu at 2.59 to 2.68 Å. Cu3 has 4 S at 2.28 to 2.41 Å [CuS₄ tetrahedron, angles 104 to 114°]. Cu4 has 2 S at 2.21 Å (167° apart), 3 Cu (1 at 2.59, 1 at 2.61 and 1 at 2.64 Å) and 1 As at 3.02 Å. As has 3 S (1 at 2.26, 1 at 2.30 and 1 at 2.35 Å), 2 Cu at 3.02 and 3.28 Å and 1 K at 3.44 Å. S1 has 4 Cu (3 at 2.28 to 2.33 and 1 at 3.04 Å), 1 As at 2.35 Å and 1 K at 3.10 Å. S2 has 1 As at 2.26 Å, 3 Cu (1 at 2.26, 1 at 2.39 and 1 at 3.12 Å) and 2 K at 3.11 and 3.29 Å. S3 has 2 Cu at 2.28 and 2.30 Å, 1 As at 2.30 Å and 3 K (1 at 3.29, 1 at 3.45 and 1 at 3.58 Å). S4 has 5 Cu at 2.21 to 2.41 Å and 1 K at 3.30 Å.", "DFT ends in this structure both from the starting structure and from a learned potential's guess.", "Formation energy: −0.415 eV per atom, from bcc K (space group Im-3m), fcc Cu (space group Fm-3m), grey As (space group R-3m) and orthorhombic S₈ (space group Fddd).", "Magnetism: no moments survive from a start with parallel spins.", "Band gap (optB86b-vdW): 1.19 eV, indirect, from a point near k = (0.14, 0, −0.1) to the zone-boundary point k = (0, 0, 0.5). The least direct gap is 1.22 eV, at a point near k = (0.2, 0, −0.25). Here k is in the reciprocal axes of the conventional cell."]}, "run_times": {"this_calculation": ["VASP, optB86b-vdW single point, 3 runs (20 atoms): from 59 s (12 k-points, spin-polarised, light settings) to 2.0 min (60 k-points) on 32 vCPUs (AMD EPYC), summing to 4.2 min.", "The learned potential PET-OMat, finite-difference Hessian to precondition DFT's relaxation, 2 runs (20 atoms): 11 to 13 s each on 4 vCPUs (AMD EPYC).", "VASP, optB86b-vdW relaxation, 2 runs (20 atoms, 12 k-points): 3.5 min (5 steps) and 4.9 min (7 steps) on 32 vCPUs (AMD EPYC).", "VASP, optB86b-vdW single point with band energies (20 atoms, 24 k-points, bands at 119 k-points): 13 min on 32 vCPUs (AMD EPYC).", "Together these used 13 vCPU-hours."]}}